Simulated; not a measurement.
{"formula": "K3MnCrO8", "space_group": "R3m", "property": "point defect", "of": {"defect": "Cr vacancy"}, "method": {"name": "r²SCAN supercell at one k-point, searched from several starting structures in PBEsol, corrected for its size, and set against HSE06's band edges", "program": "VASP 6.6.1, with our DFT code for the band edges and the permittivity, and pydefect 0.10.1 for the correction"}, "notes": ["Charges from +2 to −6 were calculated, in a supercell of 52 atoms whose images lie 9.7 Å apart. There, at one mean-value k-point, away from Γ, VASP relaxed 40 defect structures with PBEsol, and then, with r²SCAN, the best at each charge that the defect held. A relaxation stops, often at its first step in the second functional, once it is predicted to gain under 4 meV more in the first or 8 meV in the second, and that gain is counted. One that runs out of steps may have up to 50 meV left. The size correction (after Kumagai and Oba) uses a static permittivity of 5.7 to 8.5 by axis.", "Each charge's spin was chosen at a k-point that splits degenerate levels, and in PBEsol unless another came close there, so a higher one may be the true one. Only the nearest neighbours are listed, so longer bonds may be left out."], "caution": "Some of these results are doubtful; see the notes after them.", "structure": {"cell": {"a": 5.755, "c": 21.16}, "sites": [["K", "3a", 0, 0, 0], ["K", "3a", 0, 0, 0.1935], ["K", "3a", 0, 0, 0.4054], ["Mn", "3a", 0, 0, 0.6066], ["Cr", "3a", 0, 0, 0.7921], ["O", "3a", 0, 0, 0.5316], ["O", "3a", 0, 0, 0.8696], ["O", "9b", 0.1547, 0.8453, 0.7653], ["O", "9b", 0.1821, 0.8179, 0.2984]], "relaxed_in": "r²SCAN", "starting_structure": "a calculated one from the Materials Project"}, "values": {"stable_charges": null, "transition_levels": null, "formation_energy_with_fermi_level_at_valence_band_top_eV": null, "formation_energy_with_fermi_level_in_mid_gap_eV": null}, "ground_state": {"method": "r²SCAN", "program": "our DFT code", "energy_above_hull_meV_per_atom": 8, "magnetic_order": "none"}, "notes_on_the_results": {"notes": ["The band edges are HSE06's, by our DFT code, 2.1 eV apart. Aligned by the mean electrostatic potential, HSE06's valence-band top lies 0.64 eV below r²SCAN's, and its conduction-band bottom 0.37 eV above r²SCAN's, whose gap is 1.04 eV with the supercell's settings. Unless it is said below, a deep level stays put while those edges move, so its depth changes by that edge's shift.", "The defect's levels aren't settled, since at a charge of −1 a run didn't finish or didn't settle.", "The study goes on without counting those runs of the defect, so none of the numbers below is settled. That leaves no calculated state at a charge of −1, though one there may be stable. It may lie far lower, so any formation energy below may be far too high, and any charge beyond those that were calculated is a guess. As the Fermi level rises through the gap, the defect's charge goes from +2 to +1, then 0. (+2/+1) lies 0.00 eV above the valence-band top and 2.05 eV below the conduction-band bottom. (+1/0) lies 1.64 eV above the valence-band top and 0.41 eV below the conduction-band bottom.", "At a charge of 0, with two unpaired electrons and 81% of the atoms' spin on two Mn and four O, one O atom nearby moves 2.0 Å, into the empty site, and then has 1 O at 1.27 Å, while one other O atom moves 1.3 Å towards the site, and 4 atoms have between them formed 2 O–O bonds of 1.27 Å. At a charge of +1, with three unpaired electrons and 83% of the atoms' spin on four O, one O atom nearby moves 2.4 Å, into the empty site, and then has 1 O at 1.25 Å, while one other O atom moves 1.2 Å, and 4 atoms have between them formed 2 O–O bonds of 1.25 Å. At a charge of +2, one O atom nearby moves 1.5 Å, and then has 1 O at 1.23 Å, while 2 other O atoms move 1.0 to 1.3 Å, and 4 atoms have between them formed 2 O–O bonds of 1.23 Å.", "Formation energy, not settled: 0.23 eV with the Fermi level in mid-gap (−0.79 eV at the valence-band top and 0.85 eV at the conduction-band bottom), with a chemical potential, counted from the element at 0 K, of −8.14 eV for Cr, in equilibrium with solid K₂CrO₄ from the Materials Project, solid KMn₈O₁₆ from the Materials Project and solid K₃Mn₂O₈ from the Materials Project. By these energies the crystal can't form from O₂ at 1000 K and 1 bar (−1.10 eV for O), so, of the growths that its competing phases allow, the one that needs the least of that gas is taken, whether or not it is the best. Where the energy is below zero, the defect would form until it had moved the Fermi level. These energies put the crystal 6 meV per atom above its competing phases of other formulas, which is within the functional's error, so it is taken as level with them, which narrows the chemical potentials' range or fixes them.", "At a charge of 0 the defect can capture a hole from the valence-band top, which frees 1.64 eV. Its luminescence isn't settled, since its levels aren't, so these numbers are only for information. The atoms then move, by 3.2 amu^½ Å in mass-weighted distance, and give 0.92 eV to phonons, so the emission peaks at 0.73 eV. Of that relaxation, 0.30 eV is the correction for the cell's size, mostly for the ions' polarisation beyond it. The motion and its forces are only those within the cell. By the forces that set off that motion, the phonons' mean energy is 66 meV, and so the Huang–Rhys factor is 14. That makes the band 0.58 eV wide at half its height in the cold, and 0.63 eV at 300 K. The two states' parabolas cross 0.14 eV up, which is the classical barrier to capture without light. Any error in HSE06's gap passes into these energies.", "At a charge of −1 and −4 at least one starting structure didn't settle, or rearranged the whole cell, and is left out. At a charge of −4 or above, the vacancy's holes can bond the anions around it in many ways. So further starting structures brought those anions together, or moved one towards the empty site. The most promising new structures, if any, were also relaxed in r²SCAN, and count where it finds them clearly lower. A still lower one isn't ruled out. The spin isn't settled, since with one unpaired electron the charge of +1 lies only about 0.06 eV higher than with three. That near the valence-band top, and at so high a charge, (+2/+1) may not lie in the gap at all, given the error of the correction for the cell's size.", "The remaining notes are on the crystal's structure and ground state.", "At its size, the gap in r²SCAN is typically 20 to 40% too narrow, by our tests, and can be under half the real one."], "on_the_method": {"known_error": "This sort of defect wasn't checked systematically, but donors' levels deeper than 0.1 eV were 0.4 eV from measured ones on average, and anion vacancies' 0.6 eV; formation energies were 0.5 eV off for Schottky and Frenkel pairs, nearly all in halides, and a like calculation of neutral oxygen vacancies was 0.8 eV off."}}, "run_times": {"this_property": ["Our DFT code, r²SCAN single point (13 atoms, 4×4×4 k-mesh): 12 s on 4 vCPUs (Intel Xeon).", "Our DFT code, HSE06 single point with band energies (13 atoms, 108 k-points, bands at 2 k-points): 93 s on 16 vCPUs (Intel Xeon).", "Our DFT code, r²SCAN single point with band energies (13 atoms, 108 k-points, bands at 4 k-points): 18 s on 4 vCPUs (Intel Xeon).", "Our DFT code, r²SCAN DFPT Γ-point phonons, permittivity and Born charges with their ground state (13 atoms, 128 k-points, further k-points of its own for the field's response): 52 s on 16 vCPUs (AMD EPYC).", "pydefect, finite-size charge corrections, 35 runs: 2 to 3 s each on 4 vCPUs, summing to 77 s.", "Its runs, timed or not, include those on the perfect crystal, and any on an element, but not those behind its hull of competing phases."]}}